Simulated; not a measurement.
{"material": "amorphous SiO₂/largely crystalline HfO₂ with an oxide layer of 75% Te and 25% La", "family": "dipole layers between amorphous silica and largely crystalline hafnia", "design": {"dopant": "Te", "codopant": "La", "share": 25}, "added_cations_1e14_per_cm2": {"La": 1.81, "Te": 5.44}, "method": "Learned potentials made this structure. NEP89 quenched the two films, and PET-MAD relaxed them, and then, with every mass set to 25 u, melted the middle of the stack at 5000 K, held it at 3200 K for 4.5 ps, cooled it to 1400 K in 9 ps and then to 100 K, and relaxed it. r²SCAN at 500 eV (PAW, Γ point, dipole correction) then relaxed it for up to 12 steps, towards 0.12 eV/Å. Atoms tagged 0 stayed where the potentials put them, and those tagged 2 moved as one body. The undoped stacks' and crystalline oxides' values were calculated beforehand in the DFT code, with the same PAW files. A threshold shift is the vacuum step of a blank, which is the same stack with a layer of HfO₂, less this stack's.", "check_against_measurements": "This method missed its check: for six elements, differences between mean shifts were 0.32 V off, where 0.25 was allowed and predicting no change gives 0.44. That supports a large change's direction, and not its size. The other quantities are unchecked. No measured shift was compared for Te.", "limits": "There is no silicon channel, gate metal or fixed charge, and the layer was put at the interface by hand. The potentials have no explicit long-range electrostatics. PET-MAD's energies favour large dipoles more than r²SCAN's do, so it probably exaggerates differences between layers. The slab's free faces can set its gap. The melt's height is fixed by an assumed volume for each oxide, which the added thickness mostly repeats.", "note": "This is one small glass. Its step scatters from glass to glass by 0.6 to 1.2 V, depending on the layer, so only the mean of many is a prediction. A state's shares are as the DFT code divides it among the atoms, and another division would give other shares.", "zero_of_the_shifts": "The blank only adds HfO₂ to HfO₂, which should shift nothing, yet its vacuum step lies 0.26 ± 0.05 V from that of the stack with no layer, for an unknown cause. So the zero of these shifts is unsure by about that much, and those from the blank were mostly more negative than the measured ones.", "threshold_shift_of_all_cells_V": {"mean": -0.716, "standard_error": 0.081, "cells": 128, "mean_from_the_stack_with_no_layer": -0.451}, "r2SCAN": {"vacuum_step_hafnia_less_silica_eV": 0.051, "slab_gap_eV": 3.259, "highest_filled_state_shares": {"O": 0.95, "Si": 0.0, "Hf": 0.05, "Te": 0.0, "La": 0.0}, "lowest_empty_state_shares": {"O": 0.5, "Si": 0.0, "Hf": 0.02, "Te": 0.47, "La": 0.01}, "threshold_shift_V": -0.818, "largest_force_left_eV_per_angstrom": 0.063, "dopants": {"La": {"effective_coordination_number": 5.24, "oxygen_bond_angstrom": 2.441, "share_of_its_oxygens_on_Si": 0.09, "share_of_its_oxygens_on_Hf": 0.36}, "Te": {"effective_coordination_number": 3.13, "oxygen_bond_angstrom": 1.907, "share_of_its_oxygens_on_Si": 0.06, "share_of_its_oxygens_on_Hf": 0.38}}, "Si_O_Si_bridges": 47, "oxygens_on_one_Si": 2, "O_O_bonds": 0}, "structure_from_the_learned_potentials": {"cell_angstrom": [10.5, 10.5, 30.0], "elements": "O Si Si O O Si Si O O Si O O O O O O Si Si O O O O O Si O O O O O Si O O Si Si Si O O O O O Si O Si O O Si O Si O O O O O O Si Si Si O Si O Si O O O O O Si Si Si O O O O O Hf O O O O O Hf O Hf O Hf O O O O Hf O O O O O Hf O Hf Hf O Hf O O Hf Hf O O O O Hf O O Hf O O Hf Hf O Hf Hf O Hf Hf O O O Hf O O O O Hf O Hf O O Hf Hf O O O O O O O O O O Te O O Te O Te O O O O O Te O O Te La Te La O", "tags": "10001001011011011111001100001111101001110010110010011001110010110010011122221221212122121122222112222121121211221221121211111121211221122211111111111111111111111111111", "positions_angstrom": [[3.681, 4.139, 9.451], [0.858, 0.258, 6.568], [0.683, 7.931, 6.22], [0.767, 7.976, 7.851], [7.717, 3.41, 13.037], [5.648, 7.048, 6.475], [1.409, 3.101, 6.634], [4.167, 6.127, 12.343], [6.904, 7.275, 5.423], [3.272, 1.267, 13.098], [0.063, 9.416, 12.119], [8.52, 2.298, 8.096], [6.123, 10.012, 19.161], [5.174, 10.426, 11.285], [2.857, 6.079, 7.94], [3.889, 0.946, 14.505], [2.551, 6.231, 12.044], [4.857, 1.383, 10.65], [8.887, 7.54, 11.256], [1.899, 9.003, 10.216], [10.346, 3.455, 6.375], [1.143, 9.414, 5.686], [0.944, 2.876, 19.008], [9.313, 9.094, 11.11], [4.306, 6.373, 5.819], [8.108, 4.556, 6.874], [7.948, 8.412, 7.507], [8.141, 2.042, 5.623], [7.925, 9.884, 11.498], [7.564, 2.557, 9.417], [9.196, 5.009, 11.441], [2.249, 6.096, 10.462], [5.375, 6.649, 11.365], [8.178, 8.204, 5.887], [6.405, 9.427, 11.076], [1.36, 10.481, 8.091], [1.685, 6.778, 5.693], [1.694, 3.06, 10.813], [6.476, 9.184, 9.497], [2.039, 7.713, 12.506], [8.206, 0.493, 6.176], [6.148, 6.028, 7.623], [8.928, 3.505, 11.955], [6.993, 0.261, 7.271], [1.788, 4.972, 12.744], [1.666, 9.181, 11.826], [1.627, 2.932, 8.22], [8.802, 3.104, 6.7], [9.91, 9.401, 9.629], [5.395, 8.51, 7.204], [6.852, 3.969, 9.126], [8.57, 2.562, 10.696], [4.717, 6.58, 9.875], [9.749, 0.4, 6.691], [2.838, 5.842, 6.346], [2.636, 2.888, 9.497], [8.267, 6.14, 10.783], [6.766, 5.821, 11.35], [6.639, 9.308, 7.94], [1.596, 1.596, 6.0], [1.384, 3.414, 12.362], [2.412, 4.269, 6.061], [5.873, 8.11, 11.841], [6.267, 1.684, 9.876], [9.667, 7.594, 5.697], [8.064, 9.692, 5.182], [3.414, 5.734, 9.389], [0.899, 9.18, 8.942], [7.376, 5.182, 8.192], [8.321, 6.07, 9.166], [2.519, 10.407, 12.443], [3.619, 1.581, 9.589], [4.633, 6.534, 23.007], [4.303, 8.284, 24.818], [3.154, 10.034, 24.392], [7.112, 4.784, 24.772], [8.602, 4.811, 20.884], [9.556, 8.287, 24.815], [7.155, 10.038, 22.812], [3.52, 3.034, 19.061], [0.491, 1.285, 23.286], [7.753, 9.76, 16.278], [5.748, 4.784, 23.293], [8.596, 8.255, 20.889], [3.158, 3.034, 24.39], [1.86, 4.79, 24.768], [6.795, 1.773, 15.106], [7.16, 6.528, 22.81], [10.097, 8.502, 17.221], [7.456, 10.039, 20.684], [4.631, 3.034, 22.999], [4.629, 10.037, 23.007], [9.882, 6.538, 23.002], [1.858, 1.285, 24.758], [9.555, 4.79, 24.818], [2.198, 10.037, 20.707], [4.517, 1.317, 17.393], [8.411, 6.535, 24.395], [5.746, 1.287, 23.297], [9.553, 1.28, 24.814], [8.409, 3.036, 24.4], [7.063, 6.266, 16.245], [1.905, 3.038, 22.806], [2.144, 2.998, 20.67], [4.74, 4.684, 19.454], [7.161, 3.035, 22.814], [3.313, 1.3, 20.888], [9.881, 3.039, 23.01], [0.752, 1.324, 21.135], [9.999, 1.258, 19.419], [9.875, 10.035, 22.997], [7.114, 8.284, 24.764], [10.075, 4.789, 19.354], [1.905, 10.032, 22.805], [1.91, 6.534, 22.805], [7.479, 3.036, 20.668], [7.537, 6.516, 20.76], [4.3, 1.289, 24.818], [4.736, 8.33, 19.528], [3.157, 6.534, 24.393], [0.863, 10.065, 19.23], [4.817, 1.257, 19.44], [2.237, 6.52, 20.691], [6.324, 6.634, 19.083], [0.759, 4.698, 21.061], [0.784, 8.312, 21.157], [0.496, 4.789, 23.291], [3.29, 4.722, 20.918], [1.862, 8.287, 24.762], [5.802, 4.467, 14.709], [3.295, 8.278, 20.991], [8.409, 10.034, 24.394], [7.111, 1.289, 24.773], [10.133, 8.331, 19.433], [6.024, 8.259, 21.138], [4.302, 4.78, 24.813], [0.495, 8.288, 23.287], [5.743, 8.286, 23.294], [8.861, 6.534, 19.019], [6.054, 1.241, 21.154], [6.032, 4.875, 21.089], [0.868, 6.575, 19.246], [8.557, 1.29, 20.908], [10.381, 4.932, 17.245], [2.301, 10.056, 16.535], [10.109, 1.066, 17.219], [4.039, 8.514, 14.918], [3.76, 6.532, 19.239], [0.963, 5.483, 15.849], [2.189, 6.941, 16.406], [8.854, 10.017, 19.16], [2.249, 8.664, 15.32], [2.108, 2.385, 13.35], [9.63, 10.03, 16.212], [10.316, 3.126, 12.677], [3.62, 9.983, 19.189], [2.246, 4.151, 15.95], [4.935, 4.789, 17.341], [6.064, 3.01, 19.26], [7.273, 7.616, 17.64], [8.91, 3.06, 19.133], [4.27, 2.052, 12.02], [7.426, 3.454, 14.946], [2.385, 2.014, 17.055], [5.121, 5.903, 15.912], [5.384, 10.386, 15.929], [5.409, 8.076, 17.26]]}, "structure_after_r2SCAN": {"cell_angstrom": [10.5, 10.5, 30.0], "elements": "O Si Si O O Si Si O O Si O O O O O O Si Si O O O O O Si O O O O O Si O O Si Si Si O O O O O Si O Si O O Si O Si O O O O O O Si Si Si O Si O Si O O O O O Si Si Si O O O O O Hf O O O O O Hf O Hf O Hf O O O O Hf O O O O O Hf O Hf Hf O Hf O O Hf Hf O O O O Hf O O Hf O O Hf Hf O Hf Hf O Hf Hf O O O Hf O O O O Hf O Hf O O Hf Hf O O O O O O O O O O Te O O Te O Te O O O O O Te O O Te La Te La O", "tags": "10001001011011011111001100001111101001110010110010011001110010110010011122221221212122121122222112222121121211221221121211111121211221122211111111111111111111111111111", "positions_angstrom": [[3.714, 4.119, 9.398], [0.858, 0.258, 6.568], [0.683, 7.931, 6.22], [0.767, 7.976, 7.851], [7.795, 3.383, 13.029], [5.648, 7.048, 6.475], [1.409, 3.101, 6.634], [4.21, 6.08, 12.316], [6.904, 7.275, 5.423], [3.319, 1.205, 13.16], [0.101, 9.38, 12.115], [8.52, 2.298, 8.096], [6.366, 9.761, 19.2], [5.195, 10.386, 11.252], [2.857, 6.079, 7.94], [3.9, 0.835, 14.573], [2.593, 6.193, 12.04], [4.876, 1.364, 10.678], [8.928, 7.516, 11.238], [1.909, 8.992, 10.203], [10.346, 3.455, 6.375], [1.143, 9.414, 5.686], [1.171, 2.71, 19.069], [9.345, 9.073, 11.117], [4.306, 6.373, 5.819], [8.108, 4.556, 6.874], [7.948, 8.412, 7.507], [8.141, 2.042, 5.623], [7.952, 9.852, 11.514], [7.576, 2.563, 9.433], [9.244, 4.982, 11.417], [2.28, 6.052, 10.459], [5.411, 6.61, 11.349], [8.178, 8.204, 5.887], [6.437, 9.404, 11.072], [1.36, 10.481, 8.091], [1.685, 6.778, 5.693], [1.754, 3.047, 10.812], [6.519, 9.172, 9.492], [2.09, 7.682, 12.48], [8.206, 0.493, 6.176], [6.148, 6.028, 7.623], [8.988, 3.479, 11.95], [6.993, 0.261, 7.271], [1.845, 4.932, 12.751], [1.706, 9.153, 11.825], [1.627, 2.932, 8.22], [8.802, 3.104, 6.7], [9.915, 9.406, 9.629], [5.395, 8.51, 7.204], [6.852, 3.969, 9.126], [8.616, 2.559, 10.672], [4.746, 6.555, 9.856], [9.749, 0.4, 6.691], [2.838, 5.842, 6.346], [2.665, 2.875, 9.486], [8.309, 6.113, 10.776], [6.806, 5.795, 11.334], [6.639, 9.308, 7.94], [1.596, 1.596, 6.0], [1.45, 3.372, 12.37], [2.412, 4.269, 6.061], [5.908, 8.076, 11.81], [6.287, 1.69, 9.909], [9.667, 7.594, 5.697], [8.064, 9.692, 5.182], [3.437, 5.714, 9.38], [0.899, 9.18, 8.942], [7.376, 5.182, 8.192], [8.338, 6.059, 9.152], [2.564, 10.371, 12.441], [3.648, 1.57, 9.601], [4.911, 6.318, 23.061], [4.581, 8.068, 24.872], [3.433, 9.818, 24.446], [7.39, 4.568, 24.826], [8.881, 4.633, 20.88], [9.834, 8.071, 24.869], [7.433, 9.822, 22.866], [3.763, 2.797, 19.097], [0.769, 1.068, 23.34], [8.019, 9.756, 16.283], [6.026, 4.568, 23.347], [8.873, 8.015, 20.898], [3.436, 2.818, 24.444], [2.138, 4.574, 24.822], [6.792, 1.532, 14.827], [7.439, 6.312, 22.864], [10.307, 8.334, 17.249], [7.706, 9.824, 20.732], [4.909, 2.818, 23.053], [4.907, 9.821, 23.061], [10.16, 6.322, 23.056], [2.136, 1.068, 24.812], [9.833, 4.574, 24.872], [2.458, 9.826, 20.766], [4.79, 1.078, 17.424], [8.689, 6.319, 24.449], [6.024, 1.07, 23.351], [9.831, 1.064, 24.868], [8.687, 2.819, 24.454], [7.355, 5.941, 16.372], [2.183, 2.822, 22.86], [2.404, 2.782, 20.732], [4.974, 4.454, 19.506], [7.439, 2.819, 22.868], [3.585, 1.088, 20.943], [10.159, 2.822, 23.064], [1.02, 1.114, 21.177], [10.241, 1.051, 19.482], [10.153, 9.818, 23.051], [7.392, 8.068, 24.818], [10.355, 4.525, 19.385], [2.183, 9.816, 22.859], [2.188, 6.318, 22.859], [7.732, 2.829, 20.716], [7.782, 6.308, 20.831], [4.578, 1.073, 24.872], [4.974, 8.105, 19.61], [3.435, 6.317, 24.447], [1.115, 9.856, 19.284], [5.071, 1.026, 19.492], [2.47, 6.307, 20.748], [6.56, 6.501, 19.154], [1.028, 4.479, 21.109], [1.06, 8.103, 21.194], [0.774, 4.572, 23.345], [3.551, 4.499, 20.973], [2.14, 8.07, 24.816], [5.965, 4.278, 14.829], [3.564, 8.065, 21.068], [8.687, 9.818, 24.448], [7.39, 1.073, 24.827], [10.407, 8.154, 19.464], [6.291, 8.052, 21.204], [4.58, 4.564, 24.867], [0.773, 8.072, 23.341], [6.022, 8.07, 23.348], [9.024, 6.341, 18.908], [6.322, 1.013, 21.187], [6.302, 4.67, 21.125], [1.057, 6.358, 19.317], [8.814, 1.082, 20.968], [10.632, 4.737, 17.293], [2.538, 9.818, 16.613], [10.387, 0.889, 17.287], [4.216, 8.361, 14.917], [3.981, 6.32, 19.312], [1.179, 5.27, 15.884], [2.407, 6.737, 16.394], [9.099, 9.821, 19.212], [2.442, 8.482, 15.362], [2.158, 2.337, 13.361], [9.874, 9.887, 16.253], [10.38, 3.089, 12.65], [3.861, 9.761, 19.244], [2.443, 3.941, 15.977], [5.131, 4.671, 17.427], [6.304, 2.793, 19.321], [7.614, 7.31, 17.724], [9.138, 2.832, 19.181], [4.315, 1.993, 12.067], [7.495, 3.192, 14.929], [2.648, 1.812, 17.08], [5.378, 5.842, 16.05], [5.612, 10.191, 15.929], [5.668, 7.715, 17.184]]}, "run_times": ["melt and quench of 2 cells with the learned potential PET-MAD, 64 runs (167 atoms): 2,096 to 5,328 s each on 4 vCPUs (AMD EPYC, Intel Xeon).", "r²SCAN relaxation, 128 runs (167 atoms): 142 to 1,165 s each on 16 vCPUs (AMD EPYC, Intel Xeon).", "HSE06 single point, 4 runs (167 atoms): 651 to 1,505 s each on 16 vCPUs (AMD EPYC, Intel Xeon)."]}